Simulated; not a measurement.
{"material": "amorphous Si₄₆Al₃₁Mg₂₃ oxide", "family": "silicate glasses and oxynitrides", "design": {"base": "Si", "second": "Al", "second_percent": 31, "third": "Mg", "third_percent": 23, "fourth": null, "fourth_percent": 0, "nitrogen": 0}, "nominal_atomic_percent": {"Al": 11.85, "Mg": 8.8, "O": 61.76, "Si": 17.59}, "method": "One cell of this glass, which learned potentials quenched from the melt and DFT then relaxed. One cell's values scatter about the glass's. Springs kept the hot anions from pairing. So fast a quench leaves more disorder than a real glass has, and the composition may really crystallise or unmix. VASP then calculated the cells in r²SCAN+rVV10 at one k-point, without spin. A learned potential proposes how the ions follow a strain or a field, and directions in which it slides are pinned. That can leave one cell's modulus a fifth too high. The moduli are Voigt's averages, an upper bound. Neighbours are counted within 1.32 times the cation's usual distance to its three nearest anions, and their means are over the cations. The mean bond length averages each kind of bond's median. The formation energy is from the elements' crystals and molecules, with no correction. The electrons' responses are plain r²SCAN's. The spectrum is of independent electrons on a finer mesh, with the empty bands raised by HSE06's shift. Tauc's line is fitted where α is 30,000 to 200,000 per cm, and no gap is given where it ends well below the cells' lowest transitions. The index is at 633 nm, from ε∞ in a finite field, with that spectrum's dispersion.", "check_against_measurements": {"summary": "Against measurements on dense films and bulk glasses of oxides and oxynitrides, this method's mean error, and its root-mean-square error in a change, were: density 1% low and 5% (45 cases); Young's modulus 18% low and 21% (29 cases); index 1% high and 3% (34 cases); dielectric constant κ 3% low and 37% (76 cases); Tauc gap 13% low and 23% (31 cases, and 1 with no value). Over amorphous materials of all sorts, they were 1% high and 2% for 50 bond lengths, and 1% high and 13% for 53 coordination numbers. No formation energy or thermal conductivity was compared.", "properties": {"density": {"bar": "met", "least_change_taken_as_resolved": "12%"}, "Young's modulus": {"bar": "missed, with an error in a change of 21% (23% among films), against a bar of 11% and 64% for predicting no change", "least_change_taken_as_resolved": "26%"}, "refractive index": {"bar": "missed, with an error in a change of 4.1% among films, against a bar of 3.5% and 19% for predicting no change", "least_change_taken_as_resolved": "7%"}, "dielectric constant κ": {"bar": "missed, with an error in a change of 37% (45% among films), against a bar of 15% and 90% for predicting no change", "least_change_taken_as_resolved": "45%"}, "Tauc gap": {"bar": "missed, with an error in a change of 23%, against a bar of 9% and 39% for predicting no change", "least_change_taken_as_resolved": "26%"}, "mean bond length": {"bar": "missed, with an error in a change of 2.7% among films, against a bar of 2% and 22% for predicting no change", "least_change_taken_as_resolved": "4%"}, "mean coordination number": {"bar": "missed, with an error in a change of 13% (15% among films), against a bar of 10% and 69% for predicting no change", "least_change_taken_as_resolved": "17%"}}}, "atoms_in_the_cell": {"Al": 12, "Mg": 9, "O": 63, "Si": 18}, "density_g_per_cm3": 2.782, "youngs_modulus_gpa": 98.152, "mean_coordination": 4.385, "mean_bond_length_angstrom": 1.797, "formation_energy_ev_per_atom": -3.046, "static_dielectric_constant": 6.88, "refractive_index": 1.593, "tauc_gap_ev": 5.889, "bulk_modulus_gpa": 69.679, "shear_modulus_gpa": 38.788, "electronic_dielectric_constant": 2.503, "hse06_gap_between_levels_at_gamma_ev": 5.682, "failures": [], "structure_from_the_learned_potential": {"cubic_cell_side_angstrom": 10.723, "positions_angstrom": {"Al": [[5.747, 9.641, 0.058], [9.583, 2.783, 1.572], [6.815, 6.416, 7.639], [7.126, 3.64, 0.796], [1.793, 1.97, 0.763], [9.254, 5.536, 2.382], [0.432, 8.18, 6.556], [9.808, 9.548, 3.988], [2.999, 9.918, 6.723], [3.09, 4.994, 8.792], [4.99, 9.179, 2.527], [2.078, 8.866, 4.009]], "Mg": [[9.068, 6.427, 10.541], [2.779, 9.774, 0.867], [0.93, 0.493, 8.849], [7.896, 1.161, 10.084], [10.524, 10.176, 0.816], [5.854, 1.259, 1.912], [3.188, 3.13, 3.261], [2.614, 2.497, 7.694], [6.247, 9.594, 7.936]], "O": [[6.0, 7.735, 8.493], [0.135, 2.809, 0.241], [6.366, 4.9, 1.84], [10.102, 3.849, 2.987], [9.585, 0.005, 9.75], [2.332, 1.256, 2.397], [2.155, 3.678, 1.671], [5.63, 2.688, 0.348], [0.78, 10.253, 3.825], [6.871, 9.203, 1.383], [8.205, 6.912, 1.608], [5.083, 2.481, 3.202], [3.246, 6.17, 5.466], [1.844, 8.895, 5.806], [4.376, 3.829, 5.213], [7.715, 3.093, 9.687], [8.37, 9.799, 7.586], [8.014, 4.097, 7.211], [7.604, 5.698, 9.092], [5.846, 10.442, 3.528], [6.531, 10.578, 9.577], [3.982, 4.727, 0.004], [8.748, 4.399, 1.048], [5.71, 5.841, 4.312], [6.587, 10.133, 6.054], [9.342, 9.327, 2.283], [4.741, 10.492, 1.204], [3.183, 2.1, 10.463], [7.904, 2.004, 1.331], [1.137, 4.709, 4.848], [4.11, 9.165, 7.846], [1.123, 7.564, 3.329], [4.009, 9.98, 5.305], [2.37, 6.48, 1.137], [7.789, 8.247, 3.871], [9.084, 8.097, 9.6], [9.861, 4.561, 9.149], [5.308, 7.434, 2.365], [0.749, 2.451, 8.492], [5.286, 1.478, 5.593], [1.417, 0.347, 0.051], [9.882, 8.23, 5.255], [1.064, 8.67, 0.919], [2.359, 0.602, 7.449], [7.091, 3.219, 4.908], [1.647, 4.637, 9.739], [8.039, 1.559, 6.793], [0.129, 9.288, 7.93], [3.464, 6.662, 8.653], [4.39, 8.574, 10.344], [0.835, 6.529, 6.749], [2.381, 4.44, 7.18], [4.198, 3.495, 8.645], [9.699, 3.173, 5.505], [3.261, 9.178, 2.812], [10.424, 1.242, 2.217], [5.478, 5.581, 6.902], [9.008, 0.01, 4.976], [1.079, 2.255, 4.315], [3.923, 5.094, 2.63], [7.842, 7.014, 6.352], [9.001, 5.93, 4.1], [10.561, 6.27, 1.39]], "Si": [[9.45, 9.385, 8.798], [1.066, 7.276, 1.72], [2.973, 5.02, 1.278], [5.393, 10.68, 5.039], [0.432, 3.628, 9.538], [8.12, 0.026, 6.277], [0.083, 3.576, 4.421], [8.213, 3.009, 6.057], [4.339, 3.152, 10.235], [4.389, 7.915, 8.86], [8.3, 4.272, 8.791], [0.962, 1.046, 3.217], [1.862, 5.51, 6.084], [4.711, 5.442, 5.523], [7.983, 8.369, 2.208], [5.41, 5.867, 2.69], [5.539, 2.796, 4.699], [8.541, 7.204, 4.937]]}}, "structure_relaxed_by_dft": {"cubic_cell_side_angstrom": 10.707, "positions_angstrom": {"Al": [[5.734, 9.631, 0.051], [9.571, 2.773, 1.578], [6.801, 6.407, 7.641], [7.111, 3.629, 0.807], [1.793, 1.968, 0.769], [9.24, 5.526, 2.383], [0.428, 8.161, 6.547], [9.793, 9.539, 3.984], [2.987, 9.897, 6.702], [3.099, 4.979, 8.779], [4.975, 9.17, 2.521], [2.067, 8.836, 3.995]], "Mg": [[9.045, 6.419, 10.532], [2.776, 9.754, 0.849], [0.936, 0.496, 8.842], [7.881, 1.157, 10.061], [10.503, 10.16, 0.819], [5.882, 1.236, 1.915], [3.213, 3.125, 3.234], [2.609, 2.487, 7.672], [6.237, 9.583, 7.919]], "O": [[5.988, 7.727, 8.49], [0.135, 2.806, 0.249], [6.354, 4.889, 1.836], [10.096, 3.833, 2.99], [9.57, 0.007, 9.737], [2.339, 1.267, 2.411], [2.158, 3.666, 1.66], [5.627, 2.67, 0.353], [0.784, 10.222, 3.815], [6.866, 9.2, 1.368], [8.192, 6.9, 1.613], [5.098, 2.474, 3.181], [3.24, 6.179, 5.461], [1.84, 8.868, 5.788], [4.37, 3.834, 5.185], [7.702, 3.086, 9.684], [8.363, 9.789, 7.571], [7.986, 4.107, 7.211], [7.574, 5.693, 9.106], [5.848, 10.428, 3.517], [6.517, 10.568, 9.553], [3.983, 4.71, 10.693], [8.733, 4.381, 1.06], [5.702, 5.85, 4.306], [6.578, 10.119, 6.04], [9.327, 9.311, 2.284], [4.732, 10.481, 1.203], [3.172, 2.092, 10.436], [7.893, 1.988, 1.342], [1.153, 4.699, 4.833], [4.104, 9.147, 7.814], [1.112, 7.534, 3.319], [3.993, 9.982, 5.286], [2.367, 6.47, 1.12], [7.765, 8.236, 3.871], [9.058, 8.085, 9.591], [9.841, 4.562, 9.145], [5.312, 7.434, 2.351], [0.74, 2.448, 8.478], [5.289, 1.486, 5.579], [1.412, 0.348, 0.063], [9.863, 8.223, 5.249], [1.054, 8.659, 0.914], [2.351, 0.595, 7.437], [7.092, 3.23, 4.891], [1.651, 4.629, 9.724], [8.022, 1.565, 6.787], [0.137, 9.264, 7.924], [3.443, 6.654, 8.649], [4.364, 8.577, 10.324], [0.818, 6.509, 6.746], [2.389, 4.43, 7.169], [4.205, 3.476, 8.618], [9.69, 3.194, 5.522], [3.249, 9.154, 2.798], [10.413, 1.235, 2.218], [5.466, 5.572, 6.902], [8.995, 0.027, 4.956], [1.06, 2.227, 4.342], [3.918, 5.09, 2.617], [7.831, 7.005, 6.359], [8.988, 5.92, 4.096], [10.541, 6.249, 1.375]], "Si": [[9.436, 9.37, 8.785], [1.06, 7.258, 1.708], [2.97, 5.011, 1.26], [5.386, 10.67, 5.028], [0.428, 3.625, 9.53], [8.11, 0.033, 6.263], [0.09, 3.567, 4.428], [8.2, 3.018, 6.058], [4.343, 3.129, 10.209], [4.373, 7.906, 8.842], [8.278, 4.273, 8.79], [0.966, 1.036, 3.224], [1.861, 5.503, 6.078], [4.704, 5.444, 5.517], [7.963, 8.359, 2.208], [5.405, 5.867, 2.683], [5.541, 2.801, 4.68], [8.523, 7.194, 4.938]]}}, "run_times": ["melt and quench on the learned potential PET-MAD-S 1.6, 6 runs (99 to 102 atoms): 4,130 to 5,394 s each on 4 vCPUs (AMD EPYC).", "r²SCAN+rVV10 relaxation in VASP, 6 runs (99 to 102 atoms): 166 to 466 s each on 16 vCPUs (AMD EPYC, Intel Xeon).", "r²SCAN response to a field in VASP, 4 runs (102 atoms): 457 to 786 s each on 16 vCPUs (AMD EPYC, Intel Xeon).", "r²SCAN+rVV10 force constants in VASP, 4 runs (102 atoms): 390 to 829 s each on 16 vCPUs (AMD EPYC).", "r²SCAN+rVV10 elastic constants in VASP, 6 runs (99 to 102 atoms): 597 to 919 s each on 16 vCPUs (AMD EPYC, Intel Xeon).", "HSE06 levels in VASP, 4 runs (102 atoms): 93 to 124 s each on 16 vCPUs (Intel Xeon).", "r²SCAN optical spectrum in VASP, 4 runs (102 atoms): 310 to 708 s each on 16 vCPUs (AMD EPYC, Intel Xeon)."]}